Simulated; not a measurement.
{"what": "the P 2p and C 1s XPS lines at a defect", "defect": "a dangling bond on C, backed by three C (a C on a Si site of the top layer)", "passivant": "P in place of the C", "place": "1.1 Å into the 4H-SiC from interface 1, the Si face, (0001), of 4H-SiC under SiO₂", "stack": "SiO₂ on the polar faces of 4H-SiC (model 4)", "series": ["XPS lines: one dangling bond's passivants (at H183, a dangling bond on C, backed by three C (a C on a Si site of the top layer)) in a stack of SiO₂ on the polar faces of 4H-SiC (model 4), by the passivant"], "model": "The clean cell has 280 atoms and is 11.1 × 11.1 Å in the plane. It repeats 15 Å of 4H-SiC and 11 Å of amorphous SiO₂, with no vacuum. In the plane the 4H-SiC has r²SCAN's lattice constant (a = 3.078 Å). The film is one small, fully bonded network of about 2.3 g/cm³, which stands in for the glass. Interface 1 has 11 Si–O bonds to the film, with one C adatom on a hollow between three Si (the H3 site) and one C atom on a Si site of the top plane. Interface 2 has six C–Si and three C–O bonds to the film. The cell is one of 48 networks that were annealed by switching bonds under a model of springs, with eight H atoms on chosen sorts of site. The learned potential PET-MAD relaxed the lowest, and r²SCAN chose among eight for a low energy, a clean gap, a small field in the channel and a usual density. The cell was aged until 47 anneals and pushes with PET-MAD proposed nothing that r²SCAN put 0.01 eV lower. r²SCAN then relaxed its atoms and its period. A real interface has many local structures, and this is only one.", "method": "XPS binding energies by ΔSCF in VASP 6.6.1, with plane waves to 420 eV and PAW potentials, in the screened hybrid HSE06, the meta-GGA r²SCAN and the GGA PBEsol, each self-consistent. A binding energy is the total energy with one core electron taken from one atom, less the ground state's, with the atoms held. The valence electrons relax about the hole. The hole is spherical and has no spin, and the other core electrons are frozen, so there are no multiplets, spin–orbit splittings, satellites or widths. The structures were relaxed beforehand in our DFT code's HSE06. The runs have the one k-point (¼, ¼, ¼). The electron leaves the cell, and the hole's periodic images are removed by this study's own solution of Komsa and Pasquarello's model, with the layers' calculated optical permittivities. That leaves a lone hole at its nearest interface, with the thick layer on each side going on for ever, and with any layer of under 8.5 Å between them as it is. No layer has free carriers. The defect has the lowest form that a search found near its site, from starts that were built by rule or proposed by learned potentials. It's named as it was built, and its bonds show what it became. Only a few of the added and near atoms have a hole. Most near ones were picked for a bond to an added atom or for the largest change of their potential in our DFT code, so they aren't typical. Each charge has the spin that a search for lower electronic states found in our DFT code, and keeps it with the hole. Of the charges that stayed at the defect, those given are up to three that HSE06 has lowest as the Fermi level crosses the gap of 4H-SiC, with the one at its top, and the neutral one of a bare O vacancy. None under −4 was tried, and those over +4 only for some impurities and added protons. The defect's own images are removed by that model too, with static permittivities, and its cell is lined up with the clean stack at the far atoms. The PAW files are C, H, O, P_GW and Si_GW. VASP's warning from BRMIX comes once, as a charged cell's run starts from neutral atoms' densities, and is harmless there. Where mixing didn't settle, a run went on by direct minimisation, and any error from FEXCP is that first try's.", "known_errors": "Against measurements, this study's HSE06 values (r²SCAN's at metals) were off on average by 0.32 eV (28.4%) in 55 shifts of atoms at interfaces or defects (with the right sign in 50 of the 51 of 0.3 eV or more), 0.33 eV (12.1%) in 16 shifts between layers (with the right sign in 16 of the 16 of 0.3 eV or more) and 0.42 eV (42% of a typical shift of 1 eV) in 38 lines counted from another element's or from a metal's Fermi level. Our marks are 25% with nine right signs in ten for each of the first two groups, and 0.5 eV for the third. By those, the first misses. Without GeO₂'s values, whose miss led us to change Ge's PAW file, the first group was 0.29 eV (26.6%) off, and the first misses. 49 more measured values have no calculated one. A measured peak's assignment to a bonding is itself often inferred, and some were measured on another shell, as Ga's and Ge's 3d. As a test of the frozen core, HSE06's shifts between gas molecules were set against all-electron ΔSCF in PySCF: P 2p was, on average over 2 shifts, 0.44 eV (8%) too large; C 1s was, on average over 6 shifts, 0.09 eV (2%) off, mostly too large. In r²SCAN, a cell of twice the area moved six shifts in three clean stacks by up to 0.04 eV (4% of a shift of 1 eV), and a 4 × 4 mesh of k-points by up to 0.01. A shift between two layers includes this model's interface dipole. Its error can only be judged from the band offsets, which have the functional's own error too. In our DFT code's HSE06 its barrier for holes from 4H-SiC into amorphous SiO₂, at its (0001) face, is 0.30 eV (11%) under the median of 4 laboratories' measurements, which span 1.1 eV. Over this study's defects the size checks average 0.02, 0.03 and 0.07 eV at charges 0, ±1 and ±2 (about 9, 3 and 6% of the initial-state changes), though far-reaching forms have none. At ±3 and ±4, where few have one, the correction for the defect's images averages 0.4 eV (25%). No higher charge has one, so those are the least sure. ", "notes": ["An unpaired electron splits the lines of the atoms that it lies on, and the values are of the mean.", "No value is given where it wasn't run, as r²SCAN's hole had drawn electrons into an empty level. That is so in HSE06 for P281 in charge +1.", "No value is given where the hole pulls an empty level under the filled ones, and draws electrons into it, which sudden photoemission need not do. That is so in r²SCAN and PBEsol for P281 in charge +1, C152 in charge +1 and C153 in charge +1."], "conventions": "A shift is positive where the binding energy is higher, and counts from a layer's mean line in the clean stack: C 1s from that of the 4H-SiC. A mean line is that of the layer's regular inner atoms, with their mean initial state and the mean screening of up to three of them. A shift's initial-state part is that of the core's Kohn–Sham level in the ground state, and its final-state part is the rest, which comes from how the hole is screened. Each binding energy is calculated as a difference from the same line in a gas, and put on an absolute scale by the measured P 2p₃/₂ at 136.87 eV in PH₃ (as given in Perry, J. Am. Chem. Soc., 97, 4899, 1975, on an old scale that is probably about 0.2 eV low) and C 1s at 290.91 eV in CH₄ (as given in Huang, J. Chem. Theory Comput., 20, 7990, 2024). A shift uses no measured value. The valence edge of 4H-SiC is its bulk's, at the layer's middle in the clean stack, in each functional's own bands, and a crystal's includes spin–orbit coupling. Its distance from this cell's last filled level is our DFT code's, with r²SCAN's for PBEsol. A measurement from the Fermi level is higher by that level's height over the edge. An IAO charge is an atom's charge in our DFT code's intrinsic atomic orbitals, in HSE06, without the hole. Atoms keep their numbers in the clean stack. A depth counts from the plane that divides two layers, which an interface's own atoms can lie on either side of. Interface 1 is the Si face, (0001), of 4H-SiC under SiO₂. Interface 2 is the C face, (000-1), of 4H-SiC under SiO₂. Added atoms follow the last. A change is an atom's binding energy with the defect, less its own in the clean stack. Places in Å count from the defect's centre, with z across the layers.", "mean_lines_of_the_clean_stack": [{"line": "C 1s", "layer": "4H-SiC", "inner_atoms": 60, "of_which_a_hole_counts_in_the_mean": 1, "shift_eV": "the zero", "C 1s binding energy from the valence edge of 4H-SiC, eV": {"HSE06": 281.5, "r²SCAN": 281.8, "PBEsol": 282.25}, "standard_deviation_of_their_initial_state_shifts_in_PBEsol_eV": 0.08, "slope_of_the_layer's_initial_state_shifts_along_z_in_PBEsol_eV_per_nm": -0.07, "part of the line that is screening by the other layers, in the continuum model, eV": 0.04}], "the_same_atoms_in_the_clean_stack": [{"atom": "C152", "place": "1.3 Å into the 4H-SiC from interface 1", "bonds_angstrom": {"C169": 1.638, "Si166": 1.91, "Si137": 1.923, "Si177": 1.93}, "iao_charge": -0.79, "C 1s shift, eV": {"HSE06": 0.74, "r²SCAN": 0.72, "PBEsol": 0.69}, "parts_of_PBEsol's_shift_eV": {"initial_state": 0.59, "final_state": 0.1}}, {"atom": "C153", "place": "1.3 Å into the 4H-SiC from interface 1", "bonds_angstrom": {"C169": 1.638, "Si170": 1.903, "Si138": 1.908, "Si167": 1.927}, "iao_charge": -0.8, "C 1s shift, eV": {"HSE06": 0.64, "r²SCAN": 0.62, "PBEsol": 0.59}, "parts_of_PBEsol's_shift_eV": {"initial_state": 0.47, "final_state": 0.12}}], "with_the_defect": [{"charge": "+1", "net_spin_moment_mu_B": 1, "hirshfeld_spins_in_dft's_HSE06": {"P281": 0.54}, "Fermi levels at which our DFT code's HSE06 has it lowest of the charges that stayed at the defect, in eV over the valence edge of 4H-SiC where that layer comes nearest, in a gap of 3.13 eV": [0.0, 0.69], "place": "0.8 Å into the 4H-SiC from interface 1", "new_bonds_angstrom": {"C152–P281": 1.8, "C153–P281": 1.8, "C155–P281": 1.8}, "atoms_with_a_hole": [{"atom": "P281", "which": "added", "place": "0.8 Å into the 4H-SiC from interface 1", "bonds_angstrom": {"C152": 1.8, "C153": 1.801, "C155": 1.802}, "bond_angles_degrees": [112, 113, 113], "iao_charge": 1.02}, {"atom": "C152", "which": "bonded to the added P", "place": "1.3 Å into the 4H-SiC from interface 1", "bonds_angstrom": {"P281": 1.8, "Si166": 1.904, "Si177": 1.921, "Si137": 1.959}, "iao_charge": -1.01, "C 1s shift, eV": {"HSE06": 1.46}, "change_eV": {"HSE06": 0.72}}, {"atom": "C153", "which": "bonded to the added P", "place": "1.3 Å into the 4H-SiC from interface 1", "bonds_angstrom": {"P281": 1.801, "Si170": 1.9, "Si167": 1.92, "Si138": 1.938}, "iao_charge": -1.02, "C 1s shift, eV": {"HSE06": 1.36}, "change_eV": {"HSE06": 0.73}}], "near_atoms_angstrom": {"P281": [0.0, 0.0, 0.0], "C152": [-0.41, -1.68, -0.49], "C153": [-1.25, 1.19, -0.53], "C155": [1.67, 0.47, -0.48], "Si140": [1.71, 0.49, -2.44], "Si137": [-0.42, -1.72, -2.45], "Si138": [-1.28, 1.23, -2.47], "C124": [0.01, 0.0, -3.05], "Si173": [2.08, 2.26, 0.05], "Si167": [-2.99, 0.72, 0.13], "Si170": [-0.86, 2.96, 0.04], "Si166": [-2.17, -2.2, 0.03], "Si177": [0.86, -2.98, 0.14], "Si172": [3.03, -0.74, 0.18], "O225": [-2.92, 0.44, 1.76], "O233": [1.89, 2.34, 1.67], "O241": [-0.97, 2.88, 1.66]}, "PBEsol's initial-state changes of the near atoms' lines, with no hole, eV": {"C152 1s": 0.75, "C153 1s": 0.76, "C155 1s": 0.75, "Si140 2p": 0.7, "Si137 2p": 0.7, "Si138 2p": 0.69, "C124 1s": 0.67, "Si173 2p": 0.53, "Si167 2p": 0.56, "Si170 2p": 0.54, "Si166 2p": 0.54, "Si177 2p": 0.52, "Si172 2p": 0.52, "O225 1s": 0.5, "O233 1s": 0.45, "O241 1s": 0.44}}, {"charge": "0", "net_spin_moment_mu_B": 0, "Fermi levels at which our DFT code's HSE06 has it lowest of the charges that stayed at the defect, in eV over the valence edge of 4H-SiC where that layer comes nearest, in a gap of 3.13 eV": [0.7, 3.13], "place": "0.6 Å into the 4H-SiC from interface 1", "new_bonds_angstrom": {"C152–P281": 1.89, "C153–P281": 1.89, "C155–P281": 1.89}, "atoms_with_a_hole": [{"atom": "P281", "which": "added", "place": "0.6 Å into the 4H-SiC from interface 1", "bonds_angstrom": {"C152": 1.889, "C155": 1.893, "C153": 1.894}, "bond_angles_degrees": [104, 105, 105], "iao_charge": 0.57, "P 2p₃/₂ binding energy from the valence edge of 4H-SiC, eV": {"HSE06": 128.58, "r²SCAN": 128.92, "PBEsol": 129.16}}, {"atom": "C152", "which": "bonded to the added P", "place": "1.3 Å into the 4H-SiC from interface 1", "bonds_angstrom": {"Si166": 1.881, "P281": 1.889, "Si177": 1.898, "Si137": 1.909}, "iao_charge": -1.0, "C 1s shift, eV": {"HSE06": 0.42, "r²SCAN": 0.42, "PBEsol": 0.39}, "parts_of_PBEsol's_shift_eV": {"initial_state": 0.35, "final_state": 0.04}, "change_eV": {"HSE06": -0.32, "r²SCAN": -0.3, "PBEsol": -0.3}, "parts_of_PBEsol's_change_eV": {"initial_state": -0.24, "final_state": -0.06}}, {"atom": "C153", "which": "bonded to the added P", "place": "1.3 Å into the 4H-SiC from interface 1", "bonds_angstrom": {"Si170": 1.876, "P281": 1.894, "Si167": 1.897, "Si138": 1.898}, "iao_charge": -1.0, "C 1s shift, eV": {"HSE06": 0.35, "r²SCAN": 0.34, "PBEsol": 0.32}, "parts_of_PBEsol's_shift_eV": {"initial_state": 0.28, "final_state": 0.04}, "change_eV": {"HSE06": -0.29, "r²SCAN": -0.27, "PBEsol": -0.27}, "parts_of_PBEsol's_change_eV": {"initial_state": -0.2, "final_state": -0.07}}], "near_atoms_angstrom": {"P281": [0.0, 0.0, 0.0], "C152": [-0.41, -1.68, -0.76], "C155": [1.67, 0.48, -0.75], "C153": [-1.25, 1.19, -0.79], "Si173": [2.08, 2.23, -0.22], "Si167": [-2.97, 0.74, -0.14], "Si166": [-2.14, -2.19, -0.24], "Si170": [-0.87, 2.94, -0.23], "Si177": [0.84, -2.97, -0.14], "Si172": [3.01, -0.71, -0.09], "Si140": [1.7, 0.49, -2.66], "Si137": [-0.42, -1.71, -2.67], "Si138": [-1.27, 1.23, -2.69], "C124": [0.01, 0.0, -3.31], "O225": [-2.95, 0.45, 1.49], "O233": [1.9, 2.35, 1.41], "O241": [-0.97, 2.91, 1.4]}, "PBEsol's initial-state changes of the near atoms' lines, with no hole, eV": {"C152 1s": -0.24, "C155 1s": -0.23, "C153 1s": -0.2, "Si173 2p": -0.03, "Si167 2p": -0.01, "Si166 2p": -0.02, "Si170 2p": -0.01, "Si177 2p": -0.02, "Si172 2p": -0.02, "Si140 2p": 0.05, "Si137 2p": 0.04, "Si138 2p": 0.06, "C124 1s": 0.1, "O225 1s": 0.01, "O233 1s": -0.01, "O241 1s": 0.0}}], "agreement_of_the_functionals_on_the_changes": {"margin": 0.1, "all methods": {"on_each_atom's_sign": {"agree": 2, "disagree": 0}, "on_each_pair's_order": {"agree": 0, "disagree": 0, "too_close_to_tell": 1}}, "r²SCAN against HSE06": {"on_each_atom's_sign": {"agree": 2, "disagree": 0}, "on_each_pair's_order": {"agree": 0, "disagree": 0, "too_close_to_tell": 1}, "mean_difference": 0.02, "mean_absolute_difference_as_percent_of_the_mean_size": 6.6, "mean_absolute_difference_in_changes_between_atoms_as_percent_of_their_mean_size": null}, "PBEsol against HSE06": {"on_each_atom's_sign": {"agree": 2, "disagree": 0}, "on_each_pair's_order": {"agree": 0, "disagree": 0, "too_close_to_tell": 1}, "mean_difference": 0.02, "mean_absolute_difference_as_percent_of_the_mean_size": 6.6, "mean_absolute_difference_in_changes_between_atoms_as_percent_of_their_mean_size": null}}, "median minutes for one hole on 32 CPUs, with each functional starting from the last one's orbitals": {"PBEsol": 3.9, "r²SCAN": 4.9, "HSE06": 21.0}, "run_times": ["single points of the ground state in VASP, in PBEsol, then r²SCAN, then HSE06, 3 runs (279 to 280 atoms): 1,542 to 3,388 s each on 32 vCPUs (AMD EPYC, Intel Xeon).", "single points with a core hole in VASP, in PBEsol, then r²SCAN, then HSE06, 8 runs (279 to 280 atoms): 1,014 to 6,668 s each on 32 vCPUs (AMD EPYC, Intel Xeon).", "single points with a core hole in VASP, in PBEsol, then r²SCAN (279 atoms): 1,094 s on 32 vCPUs (AMD EPYC)."]}